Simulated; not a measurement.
{"formula": "La8MgHf4O20", "space_group": "Pm", "property": "orbital make-up of the electronic states", "method": {"name": "r²SCAN, with Löwdin's projections of the states", "program": "our DFT code", "known_error": "In our tests on 61 crystals, our DFT code and VASP agreed within 0.05 eV on a centre and 1 point on a share nine times in ten, but another choice of orbitals often changes a share by 10 to 60% of itself, and typically moves a centre by 0.1 eV, or by 0.3 for an early metal's d and 0.7 for a metal's p."}, "notes": ["Our DFT code projects the states on free atoms' orbitals, made orthogonal by Löwdin's method, and our own script averages over energy, so counts and shares are approximate.", "A shell's centre is the mean energy of the middle 80% of its filled states, over all its element's atoms, and its marks are the means around their 10% and 90% points. Its count includes its share of the bonds, so a formally empty shell has one too.", "What a shell has below the lowest energy that is counted, as in the 2s bands of N, O and F, is left out, so its count can be short.", "Energies are from the valence-band top, and states are counted down to −12 eV. A shell may have gaps between its marks, so its centre is a mean and needn't be a level. Weight in a distant band can pull a mark far out, and the centre too.", "The shares of the highest filled and the lowest empty state are means over any states that are degenerate with them. Those within 0.3 eV can differ, since a flatter band nearby can outweigh that state.", "The rest of the states lies in shells that aren't named, such as most elements' outer s, or in no orbital, as between the atoms. Most metals' empty p shells aren't projected on, so their neighbours' counts and shares take in part of that weight.", "The d shell of La is wide enough to take in part of the neighbours' states, so its weight in the filled states can be too high.", "The f shell of La is empty in the free atom, so its count is mixed in from other states, and its weight in the filled states depends much on the projection.", "r²SCAN puts the empty f levels of La too low, so their share of the lowest empty states can be too high.", "These states are calculated without spin–orbit coupling, which would split Hf 5d.", "The remaining notes are on the crystal's structure and ground state.", "The gap in r²SCAN is typically 20 to 30% too narrow, by our tests."], "caution": "The crystal's structure or ground state is in some doubt; see the notes after the results.", "values": {"filled_shells": {"La 5d": {"electrons_per_atom": 1.1, "centre_eV": -5.17, "lower_mark_eV": -6.4, "upper_mark_eV": -3.7}, "La 4f": {"electrons_per_atom": 0.2, "centre_eV": -4.2, "lower_mark_eV": -5.6, "upper_mark_eV": -3.3}, "Hf 5d": {"electrons_per_atom": 1.8, "centre_eV": -5.74, "lower_mark_eV": -6.7, "upper_mark_eV": -3.4}, "O 2p": {"electrons_per_atom": 4.8, "centre_eV": -4.84, "lower_mark_eV": -6.4, "upper_mark_eV": -3.6}}, "shares_within_0.3_eV_of_the_valence_band_top_percent": {"Hf 5d": 27, "O 2p": 17, "La 5d": 17, "La 4f": 3, "the rest": 36}, "shares_within_0.3_eV_of_the_conduction_band_bottom_percent": {"La 5d": 36, "Hf 5d": 24, "La 4f": 17, "O 2p": 13, "the rest": 11}, "shares_of_the_highest_filled_state_percent": {"Hf 5d": 32, "La 5d": 19, "O 2p": 16, "La 4f": 3, "the rest": 30}, "shares_of_the_lowest_empty_state_percent": {"Hf 5d": 36, "La 5d": 19, "O 2p": 15, "La 4f": 7, "the rest": 23}}, "structure": {"cell": {"a": 11.243, "b": 3.935, "c": 11.992, "beta": 91.1}, "sites": [["La", "1a", 0, 0, 0], ["La", "1a", 0.0176, 0, 0.3407], ["La", "1a", 0.491, 0, 0.6284], ["La", "1a", 0.5196, 0, 0.288], ["La", "1b", 0.2413, 0.5, 0.7857], ["La", "1b", 0.258, 0.5, 0.1319], ["La", "1b", 0.7375, 0.5, 0.8166], ["La", "1b", 0.7496, 0.5, 0.4883], ["Mg", "1a", 0.7103, 0, 0.03], ["Hf", "1a", 0.4502, 0, 0.9569], ["Hf", "1a", 0.95, 0, 0.6758], ["Hf", "1b", 0.3066, 0.5, 0.4457], ["Hf", "1b", 0.7876, 0.5, 0.193], ["O", "1a", 0.116, 0, 0.7222], ["O", "1a", 0.1227, 0, 0.1624], ["O", "1a", 0.3647, 0, 0.8048], ["O", "1a", 0.3606, 0, 0.4527], ["O", "1a", 0.3798, 0, 0.112], ["O", "1a", 0.6158, 0, 0.8872], ["O", "1a", 0.6235, 0, 0.4732], ["O", "1a", 0.8564, 0, 0.1662], ["O", "1a", 0.8666, 0, 0.8272], ["O", "1a", 0.8992, 0, 0.5129], ["O", "1b", 0.1103, 0.5, 0.9628], ["O", "1b", 0.1421, 0.5, 0.3966], ["O", "1b", 0.351, 0.5, 0.6127], ["O", "1b", 0.3898, 0.5, 0.9559], ["O", "1b", 0.3898, 0.5, 0.298], ["O", "1b", 0.6186, 0.5, 0.6585], ["O", "1b", 0.6545, 0.5, 0.2971], ["O", "1b", 0.8033, 0.5, 0.0158], ["O", "1b", 0.8921, 0.5, 0.6733], ["O", "1b", 0.897, 0.5, 0.3251]], "relaxed_in": "r²SCAN", "starting_structure": "a calculated one from the Materials Project"}, "ground_state": {"method": "r²SCAN", "program": "our DFT code", "energy_above_hull_meV_per_atom": 76, "magnetic_order": "none"}, "notes_on_the_results": {"notes": ["The remaining notes are on the crystal's structure and ground state.", "Learned potentials relaxed some other structures of this formula and put them higher, and DFT didn't calculate them, so one may still be lower."]}, "run_times": {"this_property": ["Our DFT code, r²SCAN single point with density of states (33 atoms, 63 k-points, 350-point k-mesh for the density of states): 6.6 min on 16 vCPUs (Intel Xeon)."]}}